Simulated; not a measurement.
{"formula": "Li2ScIO6", "space_group": "R3", "property": "spin–orbit splittings at the band edges", "method": {"name": "r²SCAN with spin–orbit coupling", "program": "dft", "known_error": "In our tests on 11 semiconductors with no atom heavier than tellurium, r²SCAN's split-off energies were typically 5% under the measured ones (in Carrier and Wei, arXiv:cond-mat/0403409), while its gaps are usually too narrow, and its spin splittings have had only one test against measurement (Sakano et al., arXiv:1205.3005)."}, "notes": ["The bands, and so the gap, were made self-consistent with spin–orbit coupling, with no atom moved.", "Coordinates of k are in the reciprocal axes of the conventional cell.", "The remaining notes are on the crystal's structure and ground state.", "The gap in r²SCAN is typically 20 to 30% too narrow, by our tests."], "structure": {"cell": {"a": 5.124, "c": 13.735}, "sites": [["Li", "3a", 0, 0, 0], ["Li", "3a", 0, 0, 0.4889], ["Sc", "3a", 0, 0, 0.2123], ["I", "3a", 0, 0, 0.706], ["O", "9b", 0.0116, 0.3794, 0.4465], ["O", "9b", 0.0502, 0.6836, 0.2892]], "relaxed_in": "r²SCAN", "starting_structure": "a calculated one from the Alexandria database"}, "values": {"r²SCAN_gap_without_the_coupling_eV": 3.43, "r²SCAN_gap_with_the_coupling_eV": 3.44, "valence_top_at": "near k = (0.26, 0.1, 0.4)", "conduction_bottom_at": "zone-boundary point k = (0, 0.5, 1)", "valence_spin_splitting_meV": 2, "conduction_spin_splitting_meV": 0, "conduction_spin_splitting_coefficient_α_eV_Å": "under 0.05"}, "ground_state": {"method": "r²SCAN", "program": "dft", "energy_above_hull_meV_per_atom": 0, "magnetic_order": "none"}, "notes_on_the_results": {"notes": ["Without the coupling, neither edge is a threefold level that lies clear of the other bands, so no split-off energy is given.", "Spins at the valence edge: the band's two branches lie 1.7 meV apart. The edge is a valley away from the k-points at which time reversal makes them meet, so it has no linear coefficient.", "Spins at the conduction edge: the band's two branches lie within 1 meV of each other. Near the zone-boundary point k = (0, 0.5, 1) they have no splitting that is linear in k, or one with a coefficient under 0.05 eV Å. The fit gives about 0.011, which is too small to be resolved here."]}, "run_times": {"this_property": ["r²SCAN+SOC single point with band energies (10 atoms, 98 k-points, with a search for the band edges over many further k-points): 11 s on 16 vCPUs (Intel Xeon)."]}}